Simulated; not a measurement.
{"material": "amorphous Sb₂₇As₂₀Te₅₃", "nominal_atomic_percent": {"As": 20.0, "Sb": 27.0, "Te": 53.0}, "how_its_cells_were_made": "A learned potential (a NEP) cooled 6 melts of about 100 atoms (starting temperature 1200 K) at 0.7 to 2.1 K/ps, under 0.3 GPa, and another, PET-MAD, annealed them. VASP, in r²SCAN+rVV10 without spin, then relaxed each glass's atoms and volume at 0 K. The melts were cooled under a load, which was chosen to bring six trial glasses near their measured densities. So fast a quench leaves more disorder than a real glass has, and the composition may really crystallise or unmix.", "cell": "Number 5 of 6. One cell's values scatter about the glass's.", "atoms_in_the_cell": {"As": 20, "Sb": 26, "Te": 52}, "structure": {"method": "A learned potential's quench, last relaxed in r²SCAN+rVV10 by our DFT code.", "cubic_cell_side_angstrom": 14.92, "positions_angstrom": {"As": [[3.58, 1.86, 1.45], [13.47, 13.42, 11.04], [2.32, 2.28, 3.47], [7.23, 12.26, 9.57], [9.36, 4.88, 4.4], [8.14, 8.5, 4.42], [10.06, 1.38, 6.56], [12.41, 0.54, 6.64], [3.56, 3.87, 4.93], [2.45, 10.01, 8.65], [1.18, 11.56, 5.8], [11.31, 4.08, 12.32], [7.85, 6.34, 5.62], [10.5, 6.34, 13.18], [2.14, 6.39, 8.35], [4.09, 1.35, 10.27], [10.09, 12.25, 11.93], [9.16, 10.82, 10.13], [1.91, 5.7, 4.59], [14.42, 12.52, 7.32]], "Sb": [[0.71, 4.26, 2.61], [5.83, 11.76, 14.7], [7.48, 2.91, 3.95], [4.79, 4.17, 0.78], [4.8, 2.68, 12.56], [5.81, 8.63, 2.31], [3.51, 9.58, 11.16], [6.59, 5.6, 10.21], [10.75, 1.33, 10.39], [9.09, 7.29, 7.83], [7.92, 1.32, 9.46], [10.55, 0.53, 14.04], [2.32, 9.15, 0.6], [6.76, 13.37, 5.49], [14.51, 11.55, 3.61], [13.65, 12.63, 14.75], [3.57, 14.05, 7.63], [12.33, 0.28, 2.82], [3.25, 3.7, 9.25], [11.67, 9.83, 5.8], [0.43, 5.04, 6.73], [12.19, 5.48, 10.13], [1.84, 12.63, 13.21], [13.79, 4.17, 13.46], [11.0, 3.9, 6.35], [12.28, 6.7, 3.7]], "Te": [[14.24, 8.61, 4.61], [6.94, 11.25, 2.33], [7.56, 2.93, 11.91], [2.16, 5.32, 0.44], [11.84, 2.38, 0.84], [10.55, 7.68, 10.93], [1.62, 0.72, 10.95], [7.55, 9.49, 11.77], [7.95, 6.47, 13.81], [5.31, 5.19, 3.38], [12.9, 2.2, 8.69], [12.13, 12.61, 4.64], [8.76, 5.58, 1.4], [1.61, 2.49, 7.19], [0.48, 3.68, 11.1], [12.31, 8.34, 14.26], [7.45, 14.19, 11.38], [4.2, 5.41, 11.75], [10.24, 8.48, 2.79], [11.78, 7.15, 7.03], [1.73, 14.07, 5.47], [6.39, 14.6, 14.87], [7.86, 2.91, 1.14], [5.86, 3.89, 8.08], [8.57, 13.57, 7.71], [1.28, 12.27, 9.31], [8.68, 10.26, 6.28], [3.93, 7.32, 6.66], [2.15, 0.67, 13.69], [1.14, 9.66, 12.66], [12.78, 10.63, 8.28], [10.89, 13.08, 0.7], [13.88, 10.03, 1.07], [13.38, 2.17, 4.73], [4.92, 8.48, 14.47], [11.36, 13.62, 9.42], [5.72, 7.98, 8.7], [13.28, 6.31, 1.0], [0.39, 8.4, 8.64], [5.34, 0.86, 6.04], [9.47, 4.54, 8.71], [12.53, 11.14, 12.12], [4.18, 12.33, 11.58], [4.87, 11.7, 6.77], [13.15, 0.38, 12.87], [14.57, 6.36, 11.75], [3.33, 9.22, 3.44], [9.37, 0.63, 4.15], [2.97, 11.98, 0.85], [5.42, 0.29, 2.5], [0.03, 14.19, 2.0], [8.84, 10.85, 13.9]]}}, "density": {"method": "The volume that VASP's r²SCAN+rVV10 gave after the learned potential's quench.", "known_error": "It was about 4% under the measured density in 32 chalcogenide glasses and films.", "g_per_cm3": 5.65}, "thermal_conductivity": {"method": "Calculated by the harmonic theory of Allen and Feldman, in r²SCAN+rVV10 without spin, by our plane-wave PAW DFT code. That relaxed the cell's atoms again at its volume, to 0.003 eV/Å, and found its force constants by perturbation theory, at 300 eV and Γ. They were interpolated to 4×4×4 wavevectors, with the long-ranged forces of the Born charges. A mode's diffusivity sums its couplings to the others by the heat flux, and we gave that sum's delta function a Gaussian's standard deviation of 0.29 meV, which is four spacings of the lower half of the modes. The modes have Bose–Einstein statistics, and the structure is frozen at every temperature. Anharmonicity, the long free paths of sound waves, any electrons' heat and a film's interfaces are left out.", "known_error": "It usually reads low, and it failed its check on changes. For about 35 chalcogenide glasses and films at room temperature, it gave a median of about 0.75 of the measured value, and 0.6 to 1.15 for eight in ten. Most bulk selenides read about 0.7, as did Ge₂Sb₂Te₅, the best-measured film, while one laboratory's films and two Te-rich glasses mostly read high. It followed the changes among bulk Ge–Ga–Se glasses, but among like tellurides it did worse than assuming none. Other temperatures are unchecked, and many such glasses soften or crystallise below 600 K.", "at_300_k_w_per_m_k": 0.134, "along_x_y_and_z_at_300_k_w_per_m_k": [0.117, 0.14, 0.144], "by_temperature_w_per_m_k": {"100 K": 0.126, "150 K": 0.13, "200 K": 0.132, "250 K": 0.133, "300 K": 0.134, "400 K": 0.134, "500 K": 0.135, "600 K": 0.135}}, "dielectric_response": {"method": "Perturbation theory in r²SCAN+rVV10 by our DFT code, on one shifted k-point, with the ions' part from the harmonic modes at Γ. One soft mode can dominate that part in a cell.", "known_error": "These weren't checked against measurements, and defect levels in a quenched cell's gap can inflate them. In 99 chalcogenide cells the electronic constant was a median 6% above that of a method in VASP, and the static one 9%. In this cell, the program warned that the k-points may be too few for this response.", "electronic_dielectric_constant": 20.1, "static_dielectric_constant": 37.9, "mean_born_charges_e": {"As": 0.25, "Sb": 3.04, "Te": -1.62}}, "notes_on_the_results": {"remarks": ["1 of the 6 melts showed Bragg peaks at first, and ended amorphous only when cooled again, faster."]}, "run_times": ["r²SCAN+rVV10 relaxation, perturbation theory with a field and Allen–Feldman sums in our DFT code (98 atoms): 2,891 s on 16 vCPUs (AMD EPYC)."]}